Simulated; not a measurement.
{"formula": "Ba6SnNb4O18", "space_group": "R-3m", "property": "point defect", "of": {"defect": "F on O's site", "site": ["O", "18h", 0.1634, 0.8366, 0.5313]}, "method": {"name": "HSE06 supercell at one k-point, with the atoms held where r²SCAN left them after a search in PBEsol, and corrected for its size", "program": "VASP 6.6.1, with our DFT code for the band gap and the permittivities, and pydefect 0.10.1 for the correction"}, "notes": ["Only the nearest neighbours are listed, so longer bonds may be left out.", "In such a compound of Nb, HSE06's gap may be too wide as well as too narrow, and the levels' depths err with it.", "The remaining notes are on the crystal's structure and ground state.", "In a wide-gap oxide of Ti, V, Nb, Ta, Mo or W, the gap in r²SCAN is typically 0 to 15% below the measured edge of absorption, by our tests."], "caution": "Some of these results are doubtful; see the notes after them.", "structure": {"cell": {"a": 5.816, "c": 42.607}, "sites": [["Ba", "6c", 0, 0, 0.086], ["Ba", "6c", 0, 0, 0.1864], ["Ba", "6c", 0, 0, 0.3614], ["Sn", "3a", 0, 0, 0], ["Nb", "6c", 0, 0, 0.2762], ["Nb", "6c", 0, 0, 0.4492], ["O", "18h", 0.1635, 0.8365, 0.6944], ["O", "18h", 0.1636, 0.8364, 0.2521], ["O", "18h", 0.1634, 0.8366, 0.5313]], "relaxed_in": "r²SCAN", "starting_structure": "a calculated one from the Materials Cloud three-dimensional crystals database, as copied in the data set Massive Atomic Diversity"}, "values": {"host_band_gap_eV": 4.76, "stable_charges": [1, 0], "further_charges_may_be_stable": true, "transition_levels": [{"charges": "+1/0", "above_valence_band_eV": 4.05, "below_conduction_band_eV": 0.72}]}, "ground_state": {"method": "r²SCAN", "program": "our DFT code", "energy_above_hull_meV_per_atom": 0, "magnetic_order": "none"}, "notes_on_the_results": {"notes": ["Charges from +1 to −1 were calculated, in a supercell of 87 atoms whose images lie 10.1 Å apart. There, at one mean-value k-point, away from Γ, VASP relaxed eleven defect structures with PBEsol, and then, with r²SCAN, the best at each charge that the defect held. A relaxation stops, often at its first step in the second functional, once it is predicted to gain under 4 meV more in the first or 8 meV in the second, and that gain is counted. One that runs out of steps may have up to 50 meV left. The size correction (after Kumagai and Oba) uses a static permittivity of 20 to 37 by axis. Of three sites it is on the one that is lowest at a charge of +1, by 0.41 and 0.49 eV in PBEsol. Its other charges were started only there, and on another site its levels may differ.", "VASP then ran HSE06 on three of the defect's structures and on the perfect cell, with the atoms held. Those are the states that were stable in r²SCAN or might become so, and the hybrid hasn't tested any other charge. The valence-band top is the perfect cell's highest level, moved by r²SCAN's step from its k-point to the true top, and the gap of 4.8 eV is HSE06's by our DFT code. These values leave out spin–orbit coupling, which narrows the ground state's gap by 0.02 eV.", "As the Fermi level rises through the gap, the defect's charge goes from +1 to 0. (+1/0) lies 4.05 eV above the valence-band top and 0.72 eV below the conduction-band bottom. No negative state was found to be stable in the gap (but no starting structure put a second electron into the first one's distortion).", "Counting from the valence-band top, the study from r²SCAN's energies, in the same gap, has (+1/0) at 3.94 eV. That study's energy at a charge of 0 isn't plain r²SCAN's, whose self-interaction tends to spread a carrier. The trapped electron's energy is taken from its orbital, as calculated in the same structure without that carrier.", "At a charge of +1, it has 1 Nb at 2.09 Å and 4 Ba at 2.73 to 2.99 Å, where O had 1 Nb at 1.84 Å and 4 Ba at 2.71 to 2.95 Å. At a charge of 0, with one unpaired electron and 69% of the atoms' spin on two Nb, it has 1 Nb at 2.12 Å and 4 Ba at 2.73 to 2.99 Å, where O had 1 Nb at 1.84 Å and 4 Ba at 2.71 to 2.95 Å.", "At a charge of 0, HSE06 leaves a force of 0.9 eV/Å, net of any in the perfect cell, on an atom, so that state might gain up to some tenths of an eV by relaxing. With self-interaction taken out, the study in r²SCAN traps an electron 0.82 eV from the conduction-band bottom, at a charge of 0. Methods can differ by half an eV or more on such a carrier, even on one structure.", "At a charge of −1 the extra electrons spread widely from each of the search's usual starting structures that settled in PBEsol, whose conduction band lies too low. A DX centre isn't ruled out."], "on_the_method": {"known_error": "Twenty donors' levels were 0.13 eV from measured ones on average, but the eight deeper than 0.1 eV were 0.3 off and the worst 1.2."}}, "run_times": {"this_property": ["Our DFT code, r²SCAN single point (29 atoms, 32 k-points): 14 s on 4 vCPUs (AMD EPYC).", "Our DFT code, HSE06 single point with band energies (29 atoms, 16 k-points, bands at 5 k-points): 3.0 min on 16 vCPUs (AMD EPYC).", "Our DFT code, r²SCAN single point with band energies (29 atoms, 50 k-points, bands at 4 k-points): 18 s on 4 vCPUs (AMD EPYC).", "Our DFT code, r²SCAN DFPT Γ-point phonons, permittivity and Born charges with their ground state (29 atoms, 32 k-points, further k-points of its own for the field's response): 1.8 min on 16 vCPUs (AMD EPYC).", "pydefect, finite-size charge corrections, 15 runs: 2 to 4 s each on 4 vCPUs (AMD EPYC), summing to 40 s.", "Its runs, timed or not, include those on the perfect crystal, and the semilocal search for the defect's structures."]}}